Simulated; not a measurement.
{"formula": "Ag2Cr2SnS6", "space_group": "C2/m", "property": "lattice thermal conductivity", "of": {"temperature_K": 300}, "method": {"name": "the phonons' Boltzmann equation with three-phonon, four-phonon and isotope scattering but none by spins, and wave-like tunnelling between branches, on forces from r²SCAN", "program": "The DFT code, phono3py 4.13 and FourPhonon 1.3, with our own scripts for the force constants", "known_error": "In our test of r²SCAN near 300 K on 44 crystals that are bonded in three dimensions, it lay typically 13% above single crystals' measured values and 50% above polycrystals', and one in ten was off by a factor of 2. None of those was a metal or a magnet, or held hydrogen."}, "notes": ["The crystal is taken as perfectly ordered, and any mixing of its elements on one kind of site, as in a solid solution, would usually lower the conductivity, and greatly if their masses differ widely.", "The conductivity is a mean over directions, for the perfect lattice as it is at 0 K, whether or not that survives to this temperature.", "The force constants were fitted to the forces in 64 randomly displaced supercells, with Born charges found by perturbation theory with PBEsol+U, on the crystal as relaxed in that, with a U of 2.8 eV on Cr.", "The strongest bonds set the cubic forces' share, which says little of a loosely held atom.", "The carriers' medians are weighted by the heat that each mode carries, and that of the free path needn't be the product of the other two. These medians follow whichever modes still carry the heat, so more scattering can raise them.", "Branches are counted from the lowest at each wavevector.", "The phonons' mesh has 990 wavevectors, and a listed mode's share of the heat is that of all its equivalent wavevectors together. The modes nearest Γ also stand for the longer waves that the mesh misses, so their shares, and those of the lowest frequencies, depend on the mesh. The four-phonon rates are sampled at random, so the lifetime and share of a mode that is scattered mostly that way can be far off.", "Tunnelling between branches is in the conductivity, and is left out of the shares of the heat and of the medians.", "An element's sites are numbered in the order in which the structure lists them.", "The heat capacity and the diffusivity too are the vibrations' alone.", "Wavevectors q are in the reciprocal axes of the conventional cell.", "The values leave out spin–orbit coupling.", "The remaining notes are on the crystal's structure and ground state.", "r²SCAN can choose the wrong magnetic order, or give one to a crystal that really has none."], "caution": "Some of these results are doubtful; see the notes after them.", "values": {"conductivity_W_per_m_K": 5.8, "conductivity_by_axis_W_per_m_K": {"a": 5.8, "b": 5.0, "c": 6.5}, "isotopically_pure_conductivity_W_per_m_K": 5.9, "conductivity_in_100_nm_grains_W_per_m_K": 3.5, "conductivity_by_axis_within_one_100_nm_grain_W_per_m_K": {"a": 3.8, "b": 3.3, "c": 3.5}, "frequency_below_which_heat_is_carried_in_100_nm_grains_cm-1": {"50%": 76, "90%": 169}, "percent_of_heat_by_the_lowest_three_branches_in_100_nm_grains": 16, "lattice_thermal_diffusivity_mm2_per_s": 3.5, "isochoric_heat_capacity_MJ_per_m3_K": 1.66, "heat_carriers": {"median_free_path_nm": 36, "median_speed_km_per_s": 2.7, "median_lifetime_ps": 12, "percent_of_heat_capacity_that_carries_half_the_heat": 1.2}, "frequency_below_which_heat_is_carried_cm-1": {"50%": 57, "90%": 145}, "percent_of_heat_by_frequency_cm-1": {"0 to 20": 23, "20 to 40": 17, "40 to 60": 12, "60 to 80": 17, "80 to 100": 11, "100 to 120": 6, "120 to 140": 4, "140 to 160": 3, "160 to 180": 3, "180 to 200": 1, "over 200": 4}, "percent_of_heat_by_branch": {"1": 26, "2": 10, "3": 2, "4": 2, "5": 17, "6": 15, "7 to 33": 28}, "modes_that_carry_the_most_heat": [{"branch": 1, "at": "q = (1/11, 1/5, 0)", "equivalent_wavevectors": 4, "frequency_cm-1": 10, "speed_km_per_s": 4.4, "lifetime_ps": 160, "percent_of_heat": 6.2}, {"branch": 1, "at": "q = (1/11, 0, 0)", "equivalent_wavevectors": 2, "frequency_cm-1": 9, "speed_km_per_s": 4.7, "lifetime_ps": 180, "percent_of_heat": 4.0}, {"branch": 1, "at": "q = (2/11, 1/5, 0)", "equivalent_wavevectors": 4, "frequency_cm-1": 20, "speed_km_per_s": 3.9, "lifetime_ps": 76, "percent_of_heat": 1.8}, {"branch": 2, "at": "q = (1/11, 0, −1/9)", "equivalent_wavevectors": 2, "frequency_cm-1": 18, "speed_km_per_s": 3.2, "lifetime_ps": 160, "percent_of_heat": 1.8}, {"branch": 2, "at": "q = (1/11, 1/5, 0)", "equivalent_wavevectors": 4, "frequency_cm-1": 22, "speed_km_per_s": 2.4, "lifetime_ps": 140, "percent_of_heat": 1.6}, {"branch": 2, "at": "q = (1/11, 0, 0)", "equivalent_wavevectors": 2, "frequency_cm-1": 13, "speed_km_per_s": 2.6, "lifetime_ps": 230, "percent_of_heat": 1.5}, {"branch": 2, "at": "q = (1/11, 1/5, −1/9)", "equivalent_wavevectors": 4, "frequency_cm-1": 23, "speed_km_per_s": 2.3, "lifetime_ps": 140, "percent_of_heat": 1.4}, {"branch": 1, "at": "q = (0, 1/5, 1/9)", "equivalent_wavevectors": 4, "frequency_cm-1": 18, "speed_km_per_s": 2.7, "lifetime_ps": 86, "percent_of_heat": 1.2}], "heat_capacity_weighted_anharmonic_linewidth_percent_of_frequency": 3.2, "that_linewidth_without_four_phonon_scattering_percent": 0.8, "cubic_forces_at_classical_thermal_displacements_percent_of_harmonic": 17, "four_phonon_percent_of_heat_carrying_phonons_scattering": 18, "tunnelling_percent_of_conductivity": 2}, "structure": {"cell": {"a": 6.195, "b": 10.811, "c": 7.667, "beta": 106.62}, "sites": [["Ag", "4g", 0, 0.177, 0], ["Cr", "4h", 0, 0.3392, 0.5], ["Sn", "2c", 0, 0, 0.5], ["S", "4i", 0.4112, 0, 0.6828], ["S", "8j", 0.1118, 0.1767, 0.3201]], "relaxed_in": "r²SCAN", "starting_structure": "a calculated one from the Alexandria database"}, "ground_state": {"method": "r²SCAN", "program": "dft", "energy_above_hull_meV_per_atom": 41, "magnetic_order": "antiferromagnetic"}, "notes_on_the_results": {"notes": ["The forces are those of the antiferromagnetic state that was calculated, at 0 K. Its spins then have less symmetry than the crystal, so the fit averages the force constants over their domains, and misses the harmonic forces by 2.2%. Heat that the spins carry is left out, and so is their scattering of phonons. That scattering would lower the lattice's part, above all where the spins are disordered. In our test at 300 K, MnF₂, MnO and MnTe, and NiO and Fe₂O₃ with a U, came out at 0.7 to 1.4 times their measured conductivities, but Cr₂O₃ at 3.4 times.", "The conductivity would be 76% higher without four-phonon scattering, and 1% lower in the relaxation-time approximation. The rise without four-phonon scattering is more than those collisions' share suggests, partly since it rests on modes with little other scattering, which are sampled coarsely.", "Our own correction for the longest sound waves, which phono3py's mesh samples poorly, gives 9% of the conductivity.", "The grains' walls are taken to scatter every phonon. The conductivity in grains includes 0.14 W/(m K) of tunnelling, which was calculated again with the walls' scattering added to the modes' widths. The values by axis within one grain include tunnelling.", "By the fitted force constants, the lowest optical mode at Γ is 27 cm⁻¹, moving the atoms mostly along a, with 99% of its kinetic energy on Ag; and the lowest mode of the waves that double the cell, at q = (0, 0, 1/2), is 9 cm⁻¹, moving the atoms mostly along a, with 45% of its kinetic energy on S (29% on S2 and 16% on S1), 29% on Sn and 25% on Cr. Under 40 cm⁻¹ the fit can be off by tens of cm⁻¹, and can hide a weak instability. A mode can be low because its atoms are heavy, so these shares needn't show which atom is held most loosely.", "In its harmonic spectrum, by frozen waves, a mode at Γ or on the zone's boundary is too soft, beside the calculation's noise, to be sure of its frequency or that it's real.", "The remaining notes are on the crystal's structure and ground state.", "In its magnetic order, a distortion strains the crystal by up to 1.9% and shifts atoms by up to 0.05 Å, which is averaged out in the structure that is given.", "Without a U, the gap in r²SCAN of a compound with moments on an open d shell can be several times too narrow."]}, "run_times": {"this_property": ["Drawing of randomly displaced supercells: 2 s on 4 vCPUs (AMD EPYC).", "r²SCAN single point, 68 runs (spin-polarised): from 23 s (66 atoms, 2×2×2 k-mesh) to 2.1 min (110 atoms, 2×2×2 k-mesh) on 16 vCPUs, summing to 60 min.", "PBEsol+U single point, 2 runs (22 atoms, spin-polarised): 10 s (24 k-points) and 19 s (90 k-points) on 16 vCPUs (AMD EPYC).", "PBEsol+U relaxation (22 atoms, 24 k-points, spin-polarised, 6 steps): 22 s on 16 vCPUs (AMD EPYC).", "PBEsol+U single point with band energies, 3 runs (22 atoms, 90 k-points, spin-polarised): from 32 s (bands at 30 k-points) to 70 s (bands at 110 k-points) on 16 vCPUs (AMD EPYC), summing to 2.3 min.", "PBEsol+U DFPT permittivity and Born charges with their ground state (22 atoms, 36 k-points, further k-points of its own for the field's response, spin-polarised): 1.7 min on 16 vCPUs (AMD EPYC).", "phono3py and FourPhonon, phonon Boltzmann transport with three-phonon scattering and randomly sampled four-phonon processes, after a fit of force constants to given forces (11 atoms, 990 three-phonon q-points): 6.5 min on 16 vCPUs (AMD EPYC).", "Together these used 19 vCPU-hours."]}}